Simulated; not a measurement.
{"formula": "YAu4Zn3", "space_group": "R-3m", "property": "electric field gradients and quadrupole couplings", "method": {"name": "r²SCAN", "program": "dft", "known_error": "These runs use's own PAW data, which differ from the ground state's."}, "notes": ["The gradients are for atoms at rest. Vzz is the tensor's principal value of largest size. A coupling is the size of eQVzz/h, for the isotope's tabulated quadrupole moment Q (Stone, IAEA, INDC(NDS)-0833, 2021). A site's number counts its element's sites in the structure's order.", "Spin–orbit coupling is left out, which can move the gradients at and beside Au. In our tests it moved some heavy elements' by next to nothing, and Bi's in Bi₂Se₃ by over half."], "caution": "Some of these results are doubtful; see the notes after them.", "values": {"sites": {"Y": {"Vzz_1e21_V_per_m2": null}, "Au1": {"Vzz_1e21_V_per_m2": 2.96, "asymmetry": 0.0, "Vzz_axis": "along c (towards a neighbouring Zn)", "isotope": "197Au", "quadrupole_coupling_size_MHz": 39.1, "highest_NQR_line_MHz": 19.5}, "Au2": {"Vzz_1e21_V_per_m2": 6.12, "asymmetry": 0.0, "Vzz_axis": "along c (towards a neighbouring Zn)", "isotope": "197Au", "quadrupole_coupling_size_MHz": 80.9, "highest_NQR_line_MHz": 40.5}, "Zn1": {"Vzz_1e21_V_per_m2": 1.77, "asymmetry": 0.0, "isotope": "67Zn", "quadrupole_coupling_size_MHz": 5.21, "highest_NQR_line_MHz": 1.56}, "Zn2": {"Vzz_1e21_V_per_m2": 3.75, "asymmetry": 0.0, "isotope": "67Zn", "quadrupole_coupling_size_MHz": 11.0, "highest_NQR_line_MHz": 3.31}}}, "structure": {"cell": {"a": 4.4, "c": 25.758}, "sites": [["Y", "3a", 0, 0, 0], ["Au", "6c", 0, 0, 0.1313], ["Au", "6c", 0, 0, 0.3965], ["Zn", "3b", 0, 0, 0.5], ["Zn", "6c", 0, 0, 0.2436]], "relaxed_in": "r²SCAN", "starting_structure": "a calculated one from the Alexandria database"}, "ground_state": {"method": "r²SCAN", "program": "dft", "energy_above_hull_meV_per_atom": 45, "magnetic_order": "none"}, "notes_on_the_results": {"notes": ["In 10²¹ V/m², Vzz comes out as +0.12 (asymmetry 0.00) at Y. That isn't given as a value, since it changes much with the k-points.", "At Au2, a coarser mesh of k-points changes the gradient by 6%.", "By Löwdin's projections in the DFT code, Au1's d orbitals hold 9.78 electrons, and dxy + dx²−y² − (dxz + dyz)/2 − dz² is 0.00, with z along the axis of Vzz; Au2's d orbitals hold 9.70 electrons, and dxy + dx²−y² − (dxz + dyz)/2 − dz² is −0.01, with z along the axis of Vzz. These counts move charge from anions to cations, so they compare only between sites with like neighbours, and to about 0.03 electron. A positive imbalance makes Vzz more positive, but uneven p orbitals, which aren't counted, often outweigh it.", "The gradient at Au1 and Au2 is less sure than the known error says. Those of linear gold(I) were 11 to 38% too small, and those of square-planar gold(III) up to 1.9 mm/s off, most of all where the measured one is near zero.", "At Zn1 and Zn2, a coarser mesh of k-points may change the gradient by up to a quarter, or by 0.04 × 10²¹ V/m² where it is small."]}, "run_times": {"this_property": ["r²SCAN single point with electric field gradients (8 atoms, 3,200 k-points): 74 s on 4 vCPUs (Intel Xeon).", "r²SCAN single point with electric field gradients on a coarser k-mesh as a check (8 atoms, 1,350 k-points): 28 s on 4 vCPUs (Intel Xeon).", "r²SCAN single point (8 atoms, 722 k-points): 28 s on 4 vCPUs (AMD EPYC).", "Together these used 8.7 vCPU-minutes."]}}